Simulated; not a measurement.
{"formula": "Tc3Se4I", "space_group": "P2_1/c", "property": "point defect", "of": {"defect": "O on I's site"}, "method": {"name": "HSE06 supercell at one k-point, with the atoms held where r²SCAN+rVV10 left them after a search in PBEsol, and corrected for its size", "program": "VASP 6.6.1, with our DFT code for the band gap and the permittivities, and pydefect 0.10.1 for the correction"}, "notes": ["Charges from +3 to −1 were calculated, in a supercell of 64 atoms whose images lie 11.3 Å apart. There, at one mean-value k-point, away from Γ, VASP relaxed 14 defect structures with PBEsol, and then, with r²SCAN+rVV10, the best at each charge that the defect held. A relaxation stops, often at its first step in the second functional, once it is predicted to gain under 4 meV more in the first or 8 meV in the second, and that gain is counted. One that runs out of steps may have up to 50 meV left. The size correction (after Kumagai and Oba) uses a static permittivity of 8.2 to 11.9 by axis.", "Each charge's spin was chosen at a k-point that splits degenerate levels, and in PBEsol unless another came close there, so a higher one may be the true one. Only the nearest neighbours are listed, so longer bonds may be left out.", "The remaining notes are on the crystal's structure and ground state.", "With spin–orbit coupling a gap in r²SCAN+rVV10 is usually too narrow, so it needn't be nearer the real one than the gap without."], "caution": "Some of these results are doubtful; see the notes after them.", "values": {"host_band_gap_eV": 1.45, "stable_charges": [0, -1], "further_charges_may_be_stable": true, "transition_levels": [{"charges": "0/-1", "above_valence_band_eV": 0.67, "below_conduction_band_eV": 0.78}]}, "structure": {"cell": {"a": 6.585, "b": 12.039, "c": 11.313, "beta": 115.6}, "sites": [["Tc", "4e", 0.0355, 0.1422, 0.4492], ["Tc", "4e", 0.0412, 0.0564, 0.6606], ["Tc", "4e", 0.3027, 0.5227, 0.0614], ["Se", "4e", 0.2215, 0.7102, 0.9584], ["Se", "4e", 0.2679, 0.0662, 0.3412], ["Se", "4e", 0.2996, 0.6029, 0.2634], ["Se", "4e", 0.3679, 0.1637, 0.6675], ["I", "4e", 0.112, 0.1335, 0.9084]], "relaxed_in": "r²SCAN+rVV10", "starting_structure": "a calculated one from the Materials Project"}, "ground_state": {"method": "r²SCAN+rVV10", "program": "our DFT code", "energy_above_hull_meV_per_atom": 0, "magnetic_order": "none"}, "notes_on_the_results": {"notes": ["VASP then ran HSE06 on four of the defect's structures and on the perfect cell, with the atoms held. Those are the states that were stable in r²SCAN or might become so, and the hybrid hasn't tested any other charge. The valence-band top is the perfect cell's highest level, moved by r²SCAN's step from its k-point to the true top, and the gap of 1.4 eV is HSE06's by our DFT code. These values leave out spin–orbit coupling, which narrows the ground state's gap by 0.17 eV.", "A carrier is widely spread in the hybrid. In so small a cell its exchange with itself and the size correction then make its level too deep, so that isn't settled.", "A charge of +1 isn't counted, since its last carriers are probably the band's own, which only so small a cell holds near the defect.", "As the Fermi level rises through the gap, the defect's charge seems to go from +1 to 0, then −1. (+1/0) isn't settled, and came out 0.02 eV above the valence-band top and 1.42 eV below the conduction-band bottom. (0/−1) lies 0.67 eV above the valence-band top and 0.78 eV below the conduction-band bottom.", "Counting from the valence-band top, the study from r²SCAN+rVV10's energies, in the same gap, has (0/−1) at 0.64 eV.", "At a charge of −1, it has 2 Tc at 1.98 to 2.04 Å, where I had 2 Tc at 2.79 to 2.82 Å, and lies 1.2 Å off the site. At a charge of 0, with one unpaired electron and 34% of the atoms' spin on one O, it has 2 Tc at 1.97 to 2.04 Å, where I had 2 Tc at 2.79 to 2.82 Å, and lies 1.3 Å off the site. At a charge of +1, with two unpaired electrons, it has 2 Tc at 1.93 to 2.06 Å, where I had 2 Tc at 2.79 to 2.82 Å, and lies 1.3 Å off the site.", "At a charge of +2, HSE06 leaves a force of 0.9 eV/Å, net of any in the perfect cell, on an atom of a localised state that misses being stable by 0.29 eV, so that state might gain up to some tenths of an eV by relaxing. At a charge of +1 a carrier has a wide orbital, which in so small a cell gains up to 0.08 eV too much by exchange with itself, so it may be bound that much less.", "The remaining notes are on the crystal's structure and ground state.", "The ground state's band edges weren't searched for again with spin–orbit coupling, so its gap with that may be too wide.", "At its size, the gap in r²SCAN+rVV10 is typically 20 to 40% too narrow, by our tests, and can be under half the real one."], "on_the_method": {"known_error": "Only two deep acceptors' levels were checked, which were 0.06 and 0.13 eV deeper than measured."}}, "run_times": {"this_property": ["Our DFT code, r²SCAN single point (32 atoms, 12 k-points): 40 s on 4 vCPUs (Intel Xeon).", "Our DFT code, r²SCAN single point (32 atoms, 63 k-points): 25 s on 16 vCPUs (AMD EPYC).", "Our DFT code, r²SCAN single point with band energies, 3 runs (32 atoms): from 15 s (12 k-points, bands at 11 k-points) to 35 s (12 k-points, bands at 48 k-points) on 16 vCPUs, summing to 71 s.", "Our DFT code, HSE06 single point with band energies (32 atoms, 12 k-points, bands at 1 k-point): 7.4 min on 32 vCPUs (Intel Xeon).", "Our DFT code, r²SCAN DFPT Γ-point phonons, permittivity and Born charges with their ground state (32 atoms, 36 k-points, further k-points of its own for the field's response): 15 min on 16 vCPUs (Intel Xeon).", "pydefect, finite-size charge corrections, 19 runs: 2 to 3 s each on 4 vCPUs, summing to 43 s.", "Its runs, timed or not, include those on the perfect crystal, and the semilocal search for the defect's structures."]}}